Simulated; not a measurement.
{"formula": "MgRhGe", "space_group": "P4/nmm", "property": "optical response and colour of a metal", "method": {"name": "r²SCAN", "program": "dft", "known_error": "In our tests on 21 metals, its reflectance near 633 nm missed the measured one by 4 percentage points in the median, but by 19 to 28 in copper, TiN and AuAl₂, and in an earlier test by 38 in VN."}, "notes": ["The spectrum is that of independent particles, without local fields or spin–orbit coupling. The free electrons' damping isn't calculated, but taken as 0.1 eV. The transitions between bands are smeared by 0.1 eV, and their lifetimes, which would smooth peaks and dips, are left out.", "A reflectance is a flat surface's at normal incidence, and the colour is that of its mirror reflection in daylight. They and ε are means over polarisations. The film is free-standing and has that mean ε, and the sunlight is AM1.5G. The sphere is far smaller than the wavelength, and a value for a range is a mean over photon energy.", "The lowest plasmon is taken as the first energy at which ε₁ rises through zero with an ε₂ under 2, or under 5 if that zero is sharp. The strongest peak of energy loss can lie far higher. Over 8 eV ε₁ often grazes zero, so the plasmon can be many eV wide, and another zero could have counted. Its energy hasn't been tested against measurement."], "caution": "The crystal's structure or ground state is in some doubt; see the notes after the results.", "values": {"unscreened_plasma_energy_of_free_electrons_eV": 4.66, "least_unscreened_plasma_energy_over_polarisations_eV": 4.6, "polarisation_of_plasmon_and_onset": "none, as they are those of the mean ε", "lowest_plasmon_eV": 16.69, "interband_onset_eV": null, "reflectance_percent": {"450 nm": 48, "550 nm": 49, "633 nm": 51, "650 nm": 51}, "permittivity_at_633_nm": {"ε1": 1.7, "ε2": 17}, "interband_ε2": {"0.5 eV": 25, "0.75 eV": 14, "1 eV": 17, "1.25 eV": 18, "1.5 eV": 18, "2 eV": 17, "3 eV": 7.9, "5 eV": 7.5}, "colour_CIELAB": {"L*": 76, "a*": 0, "b*": 2, "C*": 2}, "sunlight_absorbed_by_an_opaque_piece_percent": 47, "daylight_through_a_10_nm_film_percent": 28, "width_of_hyperbolic_range_eV": 0.0, "absorption_of_a_small_sphere_in_water_um2_per_um3": {"400 to 700 nm": 20, "700 to 1350 nm": 7.2}, "mean_interband_ε2_from_800_to_2500_nm": 17}, "structure": {"origin_choice": 2, "cell": {"a": 4.057, "c": 6.173}, "sites": [["Mg", "2c", 0.25, 0.25, 0.3144], ["Rh", "2a", 0.75, 0.25, 0], ["Ge", "2c", 0.25, 0.25, 0.7608]], "relaxed_in": "r²SCAN", "starting_structure": "a calculated one from the Open Quantum Materials Database"}, "ground_state": {"method": "r²SCAN", "program": "dft", "energy_above_hull_meV_per_atom": 32, "magnetic_order": "none"}, "notes_on_the_results": {"notes": ["The free electrons' plasma energy is 4.66 eV (4.7 across c and 4.6 along c). The mean ε₁ first rises through zero at 1.17 eV, but with an ε₂ of 19 that is too damped to count as a plasmon. The lowest zero that is sharp, or has little loss, is the plasmon at 16.69 eV.", "Up to 8 eV, the mean ε₂ of the transitions between bands has local peaks of 18 at 1.4 eV and 12 at 4.2 eV. It is already over 1 at 0.3 eV, the lowest energy that is looked at, so no onset is given. A clear window, in which it stays under 1 just above the plasmon, is looked for only where the plasmon lies under 5 eV.", "At 633 nm, by axis, ε is 4.8 + 19i across c and −4.4 + 13i along c. Depending on the polarisation, it reflects 49% across c and 55% along c, a contrast of 5 points by the unrounded values.", "The absorption of a small sphere of it in water has no strong, clear peak between 0.5 and 5 eV, but rises to 73 μm² per μm³ by 5 eV. The sphere's plasmon needs ε₁ near −3.5 and a small ε₂.", "From 1.04 eV to 2.46 eV, ε₁ is negative for one polarisation and positive for another, and that is the widest of several such stretches. But to count as hyperbolic it has to be larger in size than ε₂ in both, and no such range is 0.05 eV wide. Within that stretch it comes nearest at 1.89 eV, where ε is 5.0 + 18i across c and −4.1 + 15i along c.", "The remaining notes are on the crystal's structure and ground state.", "The crystal lies 32 meV per atom above another structure of this formula, one from Alexandria in space group Pnma."]}, "run_times": {"this_property": ["r²SCAN single point with independent-particle optics (6 atoms, 576 k-points, 83 bands, k·p interpolation between the k-points): 86 s on 4 vCPUs (Intel Xeon)."]}}